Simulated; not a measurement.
{"formula": "Na2FeRhO4", "space_group": "P2/m", "property": "refractive index and optical absorption", "method": {"name": "r²SCAN+U by independent particles, moved to HSE06's gap, without excitons, local fields, phonons or spin–orbit coupling", "program": "dft", "known_error": "We have no test on magnets, and in our tests on 54 other crystals with direct gaps over 1.2 eV, it missed the refractive index measured below the gap by 3% on average."}, "notes": ["The onsets share the error of HSE06's gap. In our tests on 44 magnetic insulators of 3d metals, HSE06 missed the measured gap, mostly an edge of absorption, by 0.7 eV on average, and was usually too wide.", "The remaining notes are on the crystal's structure and ground state.", "In our tests on oxides, the gap in r²SCAN with a U missed measured ones by 0.5 eV on average, and was about as often too wide as too narrow.", "r²SCAN+U can choose the wrong magnetic order, or give one to a crystal that really has none."], "caution": "Some of these results are doubtful; see the notes after them.", "values": {"refractive_index_at_long_wavelengths": 2.18, "electronic_permittivity": 4.73, "refractive_index_at_589_nm": 2.31, "refractive_index_at_589_nm_by_polarisation": {"perpendicular to the ab plane": 2.04, "along b": 2.39, "along a": 2.47}, "birefringence_at_long_wavelengths": 0.294, "birefringence_at_589_nm": 0.43, "abbe_number": null, "onset_of_direct_absorption_at_1_per_μm_eV": 2.34, "onset_above_band_gap_eV": 0.02, "onset_of_direct_absorption_at_10_per_μm_eV": 3.02, "direct_absorption_at_589_nm_per_μm": 0, "efficiency_of_an_ideal_solar_cell_0.5_μm_thick_by_direct_absorption_percent": 12.6}, "structure": {"cell": {"a": 5.263, "b": 3.068, "c": 5.566, "beta": 108.58}, "sites": [["Na", "1a", 0, 0, 0], ["Na", "1e", 0.5, 0.5, 0], ["Fe", "1f", 0, 0.5, 0.5], ["Rh", "1g", 0.5, 0, 0.5], ["O", "2m", 0.2312, 0, 0.7057], ["O", "2n", 0.2634, 0.5, 0.2973]], "relaxed_in": "r²SCAN+U (U = 2.5 eV on Fe)", "starting_structure": "a calculated one from the Alexandria database"}, "ground_state": {"method": "r²SCAN+U", "program": "dft", "energy_above_hull_meV_per_atom": 0, "magnetic_order": "antiferromagnetic"}, "notes_on_the_results": {"notes": ["Every transition is moved up by 1.17 eV, which makes the least direct gap 2.33 eV, as in HSE06. That is also its band gap.", "The transition across r²SCAN+U's least direct gap is weak: its Kane energy 2|p|²/m is 0.07 eV, as a mean over polarisations. No transition at that point up to 3.0 eV higher has a mean Kane energy of 1 eV.", "Some polarisation reaches 1 per μm at 2.33 eV, and at 3.37 eV all of them do, a spread of 1.04 eV. The first polarisation lies at 3° from a and the last nearly perpendicular to the ab plane, 89° apart.", "Up to 9 eV, the mean ε₂, smoothed by 0.1 eV, has peaks of 3.1 at 4.3 eV and 8.7 at 7.1 eV.", "The mean index rises by 0.1128 from 656 to 486 nm, for an Abbe number of 11.6, which doesn't count, since the crystal absorbs at or near those wavelengths.", "Sunlight (AM1.5G) offers 8.5 mA/cm² above the band gap of 2.33 eV, of which a film 500 nm thick on a mirror, with no reflection at its front, absorbs 6.8. With only the radiative loss of a perfect absorber with that gap, a film's efficiency would be 12.6%. That is as uncertain as the absorption near the edge.", "The shift exceeds the gap that it corrects, so the strength of the absorption near the edge is uncertain. Where that absorption is strong, the index is uncertain too, even at long wavelengths. In a magnet one shift for all transitions is crude, and those within an ion's own shell, which colour many such crystals, are missing."]}, "run_times": {"this_property": ["HSE06 single point with band energies (16 atoms, 40 k-points, bands at 4 k-points, spin-polarised): 46 s on 16 vCPUs (Intel Xeon).", "r²SCAN+U single point with independent-particle optics (16 atoms, 216 k-points, 136 bands, k·p interpolation between the k-points, spin-polarised): 1.9 min on 16 vCPUs (Intel Xeon).", "r²SCAN+U single point with independent-particle optics (16 atoms, 216 k-points, 1 k-point for the optics, 40 empty bands, spin-polarised): 32 s on 16 vCPUs (Intel Xeon).", "Together these used 52 vCPU-minutes."]}}